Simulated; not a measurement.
{"subject": "Diffusion of Zn along the coincidence interface of Rh(111) with Si-terminated 3C-SiC(111)", "series": ["Solutes and the host's own atoms diffusing along the coincidence interface of Rh(111) with Si-terminated 3C-SiC(111), in which the moving element changes", "Diffusion of Zn along interfaces of Rh (fcc), in which the liner or cap changes"], "method": "Plane-wave PAW r²SCAN, at a cutoff of 450 eV, with no spin–orbit coupling, zero-point energy, tunnelling or entropy. The periodic cell has 156 sites and one defect, 9.3 Å from its images. Its size is fixed, as are the atoms at its second interface, 15.2 Å away through the Rh and 10.2 Å on the other side. The perfect crystal's cell has 108 sites, and meshes that are about as dense. A learned potential proposed the defect's forms and the hops between them, some of several atoms at once, from 4.5 Å into the Rh, where heights are negative, to 1.0 Å beyond the interface. The guest wasn't tried on the sites of the SiC or inside that, where it may lie lower. An optimiser of ours then relaxed on r²SCAN's forces the forms that might be lowest, and the forms and saddles of the lowest routes, aiming at 0.03 eV/Å, on 6 k-points and with a Gaussian smearing of 0.25 eV. Those runs had no spin. Hops in which atoms pass from site to site in a ring round the cell were left out. Each relaxed hop was traced from end to end, in steps that move no atom by more than about 1 Å, so a short one may have no points but its ends and its top. No frequencies were calculated. Each energy is a single point on 33 k-points, with a search for lower electronic states, extrapolated from a smearing of 0.15 eV. There the program solves a few k-points and interpolates to the rest, and the search's trials take a coarser mesh. The other methods are such single points on r²SCAN's deciding structures, on 33 k-points, scaled to their own volume of Rh: PBEsol (390 eV, lengths × 0.9943) and RPBE (390 eV, lengths × 1.0142). Lengths, charges and moments are r²SCAN's. A route is a chain of hops that carries Zn on without end, at least partly along the named direction, and its migration barrier is its highest point over that defect's lowest form. A guest and its vacancy or extra atom travel together, within about half the cell's width, so routes on which they part are left out. Each activation energy counts from the lowest state in its own cell, so where the interface binds the mover it can have a higher one than the crystal and still carry more. An activation energy adds the cost of forming that defect from the lowest state of Zn in the same cell, with the host's atoms taken from or given to the perfect crystal.", "known_errors": "In random cases without a gap, a second search, twice as hard and on another potential, changed the easiest direction's value by 0.03 eV on average (2% of the mean value), and by over 0.1 eV in 4 of 32, and the other direction's by 0.02 eV on average (1% of the mean value), and by over 0.1 eV in 3 of 32. In tests, mostly of metals' grain boundaries, a new search in a cell of about twice the area changed the easiest direction's value by 0.15 eV on average (8% of the mean value), and by over 0.1 eV in 7 of 12, and the other direction's by 0.13 eV on average (6% of the mean value), and by over 0.1 eV in 3 of 11. One ordered boundary or interface at 0 K isn't a real one, which is more disordered and has many routes.", "lab_check": "This sort missed its lab check, of activation energies along wires' interfaces. Differences between liners or caps were off by 0.39 eV, or 128% of their measured size. Real liners and caps are often amorphous, and ours are crystals.", "clean_interface": {"method": "r²SCAN", "surface_cells_of_wire_and_partner": [4, 3], "angle_between_their_shortest_lattice_vectors_deg": 30.0, "wire_strain_percent": 0, "partner_principal_strains_percent": [0.7, 0.7], "wire_thickness_A": 15.2, "partner_thickness_A": 10.2, "wire_atoms_in_a_full_layer": 12, "wire_atoms_added_at_the_interface": 0, "wires_outer_layers": [{"atoms": 12, "spacing_from_the_partners_first_layer_A": 2.18}], "pairs_across_the_interface": {"Rh-C": {"shortest_A": 2.6, "within_2.62_A": {"pairs_per_nm2": 4.0, "mean_A": 2.6}}, "Rh-Si": {"shortest_A": 2.37, "within_3.04_A": {"pairs_per_nm2": 24.0, "mean_A": 2.56}}}, "work_of_separation_J_m2": 4.39, "work_of_parting_one_layer_within_the_wire_J_m2": 3.78, "found_by": "learned potentials' searches over translations and the number of the wire's atoms, with the lowest forms relaxed in r²SCAN. The orientation and termination were chosen, and the interface was kept sharp."}, "in_the_perfect_crystal": [{"defect": "Zn on a site", "searched": {"PET-MAD": {"starts": 5, "forms": 1}, "r²SCAN": {"forms": 1}}, "forms": [{"form": "A", "Zn": {"neighbours_A": {"Rh": [2.69, 2.69, 2.69, 2.69, 2.69, 2.69, 2.69, 2.69, 2.69, 2.69, 2.69, 2.69]}, "next_atom_beyond_those_A": 3.79, "Voronoi_volume_A3": 13.7, "from_the_nearest_Rh_site_A": 0.0, "Bader_charge_e": 0.52}, "over_the_lowest_form_eV": {"r²SCAN": 0.0}}], "lowest_form_over_the_lowest_state_of_Zn_here_eV": {"r²SCAN": 0.0, "PBEsol": 0.0, "RPBE": 0.0}}, {"defect": "Zn in place of Rh, with one Rh vacancy", "searched": {"PET-MAD": {"starts": 20, "forms": 5, "paths": 11}, "r²SCAN": {"forms": 4, "paths": 2, "further_tops_looked_at": 2}}, "forms": [{"form": "A", "Zn": {"neighbours_A": {"Rh": [2.68, 2.68, 2.68, 2.68, 2.69, 2.69, 2.7, 2.7, 2.7, 2.7, 2.71, 2.73]}, "next_atom_beyond_those_A": 3.77, "Voronoi_volume_A3": 13.8, "from_the_nearest_Rh_site_A": 0.03, "Bader_charge_e": 0.53}, "emptiest_Rh_site_before_it_was_emptied": {"neighbours_A": {"Rh": [2.69, 2.69, 2.69, 2.69, 2.69, 2.69, 2.69, 2.69, 2.69, 2.69, 2.69, 2.69]}, "next_atom_beyond_those_A": 3.8, "Voronoi_volume_A3": 13.7}, "nearest_atom_to_that_site_now_A": 2.63, "Zn_to_that_A": 5.35, "over_the_lowest_form_eV": {"r²SCAN": 0.0}}, {"form": "B", "Zn": {"neighbours_A": {"Rh": [2.65, 2.65, 2.65, 2.65, 2.67, 2.68, 2.72, 2.72, 2.72, 2.72, 2.76]}, "next_atom_beyond_those_A": 3.7, "Voronoi_volume_A3": 14.9, "from_the_nearest_Rh_site_A": 0.08, "Bader_charge_e": 0.5}, "emptiest_Rh_site_before_it_was_emptied": {"neighbours_A": {"Rh": [2.69, 2.69, 2.69, 2.69, 2.69, 2.69, 2.69, 2.69, 2.69, 2.69, 2.69, 2.69]}, "next_atom_beyond_those_A": 3.8, "Voronoi_volume_A3": 13.7}, "nearest_atom_to_that_site_now_A": 2.61, "Zn_to_that_A": 2.61, "over_the_lowest_form_eV": {"r²SCAN": 0.01}}, {"form": "C", "Zn": {"neighbours_A": {"Rh": [2.68, 2.68, 2.68, 2.69, 2.69, 2.69, 2.69, 2.69, 2.69, 2.69, 2.71, 2.71]}, "next_atom_beyond_those_A": 3.79, "Voronoi_volume_A3": 13.8, "from_the_nearest_Rh_site_A": 0.0, "Bader_charge_e": 0.51}, "emptiest_Rh_site_before_it_was_emptied": {"neighbours_A": {"Rh": [2.69, 2.69, 2.69, 2.69, 2.69, 2.69, 2.69, 2.69, 2.69, 2.69, 2.69, 2.69]}, "next_atom_beyond_those_A": 3.8, "Voronoi_volume_A3": 13.7}, "nearest_atom_to_that_site_now_A": 2.64, "Zn_to_that_A": 4.65, "over_the_lowest_form_eV": {"r²SCAN": 0.03}}, {"form": "D", "Zn": {"neighbours_A": {"Rh": [2.68, 2.68, 2.69, 2.69, 2.69, 2.69, 2.69, 2.69, 2.69, 2.69, 2.7, 2.7]}, "next_atom_beyond_those_A": 3.79, "Voronoi_volume_A3": 13.8, "from_the_nearest_Rh_site_A": 0.0, "Bader_charge_e": 0.51}, "emptiest_Rh_site_before_it_was_emptied": {"neighbours_A": {"Rh": [2.69, 2.69, 2.69, 2.69, 2.69, 2.69, 2.69, 2.69, 2.69, 2.69, 2.69, 2.69]}, "next_atom_beyond_those_A": 3.8, "Voronoi_volume_A3": 13.7}, "nearest_atom_to_that_site_now_A": 2.64, "Zn_to_that_A": 6.01, "over_the_lowest_form_eV": {"r²SCAN": 0.07}}], "lowest_form_over_the_lowest_state_of_Zn_here_eV": {"r²SCAN": 1.78, "PBEsol": 2.0, "RPBE": 1.65}, "main_hops": [{"hop": 1, "between_forms": ["B", "B"], "atoms_that_move_A": [["Zn", 2.53]], "Zn_at_the_top": {"neighbours_A": {"Rh": [2.43, 2.43, 2.43, 2.43]}, "next_atom_beyond_those_A": 2.94, "Voronoi_volume_A3": 17.1, "Bader_charge_e": 0.53}, "top_over_its_two_ends_eV": {"r²SCAN": [0.7, 0.7]}, "top_over_the_lowest_form_eV": {"r²SCAN": 0.71}}, {"hop": 2, "between_forms": ["B", "B"], "atoms_that_move_A": [["Rh", 2.65]], "Rh_at_the_top": {"neighbours_A": {"Rh": [2.44, 2.48, 2.5, 2.85, 2.86, 2.97, 2.97], "Zn": [2.45]}, "next_atom_beyond_those_A": 3.47, "Voronoi_volume_A3": 17.2, "Bader_charge_e": -0.0}, "top_over_its_two_ends_eV": {"r²SCAN": [1.69, 1.69]}, "top_over_the_lowest_form_eV": {"r²SCAN": 1.7}}], "lowest_route_in_any_direction": {"hops_in_a_repeat": 4, "repeat_A": 2.69, "highest_hop": 2, "migration_barrier_eV": {"r²SCAN": 1.7, "PBEsol": 1.82, "RPBE": 1.59}}}, {"defect": "Zn as an interstitial, or on a site beside an interstitial Rh atom", "not_calculated": "The learned potential put this defect's forms, and any routes that it found, over 1 eV above another's."}], "at_the_interface": [{"defect": "Zn on a site", "searched": {"PET-MAD": {"starts": 20, "forms": 4}, "r²SCAN": {"forms": 3}}, "forms": [{"form": "A", "Zn": {"height_A": -1.16, "neighbours_A": {"Rh": [2.62, 2.62, 2.62, 2.67, 2.67, 2.67, 2.71, 2.71, 2.71], "C": [2.84], "Si": [2.92, 2.92, 2.92]}, "next_atom_beyond_those_A": 3.78, "Voronoi_volume_A3": 14.2, "from_the_nearest_Rh_site_A": 0.2, "Bader_charge_e": 0.51}, "over_the_lowest_form_eV": {"r²SCAN": 0.0}}, {"form": "B", "Zn": {"height_A": -3.28, "neighbours_A": {"Rh": [2.64, 2.65, 2.65, 2.67, 2.68, 2.69, 2.7, 2.7, 2.7, 2.71, 2.71, 2.79]}, "next_atom_beyond_those_A": 3.76, "Voronoi_volume_A3": 13.8, "from_the_nearest_Rh_site_A": 0.02, "Bader_charge_e": 0.52}, "over_the_lowest_form_eV": {"r²SCAN": 0.05}}, {"form": "C", "Zn": {"height_A": -3.33, "neighbours_A": {"Rh": [2.66, 2.66, 2.66, 2.67, 2.67, 2.67, 2.68, 2.68, 2.68, 2.7, 2.7, 2.7]}, "next_atom_beyond_those_A": 3.76, "Voronoi_volume_A3": 13.6, "from_the_nearest_Rh_site_A": 0.01, "Bader_charge_e": 0.52}, "over_the_lowest_form_eV": {"r²SCAN": 0.07}}], "lowest_form_over_the_lowest_state_of_Zn_here_eV": {"r²SCAN": 0.0, "PBEsol": 0.0, "RPBE": 0.0}}, {"defect": "Zn in place of Rh, with one Rh vacancy", "searched": {"PET-MAD": {"starts": 96, "forms": 64, "paths": 234}, "r²SCAN": {"forms": 23, "paths": 12, "further_tops_looked_at": 26}}, "forms": [{"form": "A", "Zn": {"height_A": -3.33, "neighbours_A": {"Rh": [2.65, 2.65, 2.65, 2.67, 2.67, 2.67, 2.68, 2.68, 2.69, 2.71, 2.72, 2.72]}, "next_atom_beyond_those_A": 3.76, "Voronoi_volume_A3": 13.6, "from_the_nearest_Rh_site_A": 0.0, "Bader_charge_e": 0.55}, "emptiest_Rh_site_before_it_was_emptied": {"height_A": -3.33, "neighbours_A": {"Rh": [2.66, 2.66, 2.66, 2.68, 2.68, 2.68, 2.69, 2.69, 2.69, 2.7, 2.7, 2.7]}, "next_atom_beyond_those_A": 3.77, "Voronoi_volume_A3": 13.6}, "nearest_atom_to_that_site_now_A": 2.6, "Zn_to_that_A": 5.37, "over_the_lowest_form_eV": {"r²SCAN": 0.0}}, {"form": "B", "Zn": {"height_A": -3.28, "neighbours_A": {"Rh": [2.63, 2.65, 2.65, 2.67, 2.67, 2.68, 2.69, 2.7, 2.71, 2.74, 2.77]}, "next_atom_beyond_those_A": 3.67, "Voronoi_volume_A3": 14.7, "from_the_nearest_Rh_site_A": 0.03, "Bader_charge_e": 0.51}, "emptiest_Rh_site_before_it_was_emptied": {"height_A": -3.33, "neighbours_A": {"Rh": [2.66, 2.66, 2.66, 2.68, 2.68, 2.68, 2.69, 2.69, 2.69, 2.7, 2.7, 2.7]}, "next_atom_beyond_those_A": 3.77, "Voronoi_volume_A3": 13.6}, "nearest_atom_to_that_site_now_A": 2.59, "Zn_to_that_A": 2.67, "over_the_lowest_form_eV": {"r²SCAN": 0.07}}, {"form": "C", "Zn": {"height_A": -3.33, "neighbours_A": {"Rh": [2.63, 2.63, 2.64, 2.65, 2.66, 2.67, 2.67, 2.68, 2.72, 2.73, 2.73]}, "next_atom_beyond_those_A": 3.7, "Voronoi_volume_A3": 14.6, "from_the_nearest_Rh_site_A": 0.04, "Bader_charge_e": 0.5}, "emptiest_Rh_site_before_it_was_emptied": {"height_A": -3.29, "neighbours_A": {"Rh": [2.65, 2.66, 2.66, 2.68, 2.68, 2.69, 2.69, 2.69, 2.7, 2.71, 2.71, 2.79]}, "next_atom_beyond_those_A": 3.77, "Voronoi_volume_A3": 13.8}, "nearest_atom_to_that_site_now_A": 2.55, "Zn_to_that_A": 2.66, "over_the_lowest_form_eV": {"r²SCAN": 0.19}}, {"form": "D", "Zn": {"height_A": -3.29, "neighbours_A": {"Rh": [2.61, 2.66, 2.66, 2.67, 2.67, 2.68, 2.69, 2.69, 2.7, 2.7, 2.82]}, "next_atom_beyond_those_A": 3.69, "Voronoi_volume_A3": 14.8, "from_the_nearest_Rh_site_A": 0.03, "Bader_charge_e": 0.5}, "emptiest_Rh_site_before_it_was_emptied": {"height_A": -3.29, "neighbours_A": {"Rh": [2.65, 2.66, 2.66, 2.68, 2.68, 2.69, 2.69, 2.69, 2.7, 2.71, 2.71, 2.79]}, "next_atom_beyond_those_A": 3.77, "Voronoi_volume_A3": 13.8}, "nearest_atom_to_that_site_now_A": 2.58, "Zn_to_that_A": 2.68, "over_the_lowest_form_eV": {"r²SCAN": 0.22}}, {"form": "E", "Zn": {"height_A": -3.14, "neighbours_A": {"Rh": [2.57, 2.63, 2.64, 2.66, 2.68, 2.71, 2.74, 2.77, 2.78, 2.78, 2.81]}, "next_atom_beyond_those_A": 3.63, "Voronoi_volume_A3": 15.2, "from_the_nearest_Rh_site_A": 0.15, "Bader_charge_e": 0.51}, "emptiest_Rh_site_before_it_was_emptied": {"height_A": -1.13, "neighbours_A": {"Si": [2.37], "Rh": [2.65, 2.67, 2.68, 2.68, 2.68, 2.69, 2.69, 2.69, 2.71]}, "next_atom_beyond_those_A": 3.26, "Voronoi_volume_A3": 14.1}, "nearest_atom_to_that_site_now_A": 2.39, "Zn_to_that_A": 2.56, "over_the_lowest_form_eV": {"r²SCAN": 0.26}}], "lowest_form_over_the_lowest_state_of_Zn_here_eV": {"r²SCAN": 1.41, "PBEsol": 1.63, "RPBE": 1.38}, "main_hops": [{"hop": 1, "between_forms": ["B", "C"], "atoms_that_move_A": [["Zn", 2.64]], "Zn_at_the_top": {"height_A": -3.31, "neighbours_A": {"Rh": [2.41, 2.41, 2.42, 2.45]}, "next_atom_beyond_those_A": 2.87, "Voronoi_volume_A3": 16.9, "Bader_charge_e": 0.55}, "top_over_its_two_ends_eV": {"r²SCAN": [0.96, 0.84]}, "top_over_the_lowest_form_eV": {"r²SCAN": 1.03}}, {"hop": 2, "between_forms": ["one that isn't listed", "one that isn't listed"], "atoms_that_move_A": [["Rh", 2.84]], "Rh_at_the_top": {"height_A": -2.27, "neighbours_A": {"Rh": [2.44, 2.49, 2.5, 2.78, 2.86, 2.93, 2.95], "Zn": [2.46]}, "next_atom_beyond_those_A": 3.44, "Voronoi_volume_A3": 17.3, "Bader_charge_e": -0.03}, "top_over_the_lowest_form_eV": {"r²SCAN": 1.53}}, {"hop": 3, "between_forms": ["D", "E"], "atoms_that_move_A": [["Rh", 2.53]], "Rh_at_the_top": {"height_A": -2.16, "neighbours_A": {"Rh": [2.45, 2.46, 2.55], "Zn": [2.5]}, "next_atom_beyond_those_A": 2.82, "Voronoi_volume_A3": 17.4, "Bader_charge_e": -0.06}, "top_over_its_two_ends_eV": {"r²SCAN": [1.37, 1.32]}, "top_over_the_lowest_form_eV": {"r²SCAN": 1.59}}, {"hop": 4, "between_forms": ["one that isn't listed", "C"], "atoms_that_move_A": [["Rh", 2.58]], "Rh_at_the_top": {"height_A": -2.19, "neighbours_A": {"Zn": [2.46], "Rh": [2.46, 2.49, 2.57, 2.76, 2.79, 3.03, 3.05]}, "next_atom_beyond_those_A": 3.43, "Voronoi_volume_A3": 17.4, "Bader_charge_e": -0.04}, "top_over_the_lowest_form_eV": {"r²SCAN": 1.6}}, {"hop": 5, "between_forms": ["D", "B"], "atoms_that_move_A": [["Rh", 2.61]], "Rh_at_the_top": {"height_A": -3.28, "neighbours_A": {"Zn": [2.45], "Rh": [2.47, 2.49, 2.5, 2.82, 2.86, 2.89, 2.91]}, "next_atom_beyond_those_A": 3.39, "Voronoi_volume_A3": 17.0, "Bader_charge_e": -0.01}, "top_over_its_two_ends_eV": {"r²SCAN": [1.4, 1.54]}, "top_over_the_lowest_form_eV": {"r²SCAN": 1.61}}], "lowest_route_along_[-101]": {"hops_in_a_repeat": 18, "repeat_A": {"[-101]": 2.69, "[1-21]": 4.66}, "highest_hop": 5, "migration_barrier_eV": {"r²SCAN": 1.61, "PBEsol": 1.69, "RPBE": 1.46}}, "lowest_route_along_[1-21]": {"hops_in_a_repeat": 18, "repeat_A": {"[-101]": 2.69, "[1-21]": 4.66}, "highest_hop": 5, "migration_barrier_eV": {"r²SCAN": 1.61, "PBEsol": 1.69, "RPBE": 1.46}}}, {"defect": "Zn as an interstitial, or on a site beside an interstitial Rh atom", "not_calculated": "The learned potential put this defect's forms, and any routes that it found, over 1 eV above another's."}], "result": {"in the perfect crystal": {"carried_in_r²SCAN_by": "Zn in place of Rh, with one Rh vacancy", "activation_energy_eV": {"r²SCAN": 3.48, "PBEsol": 3.82, "RPBE": 3.24}}, "along [-101]": {"carried_in_r²SCAN_by": "Zn in place of Rh, with one Rh vacancy", "activation_energy_eV": {"r²SCAN": 3.02, "PBEsol": 3.33, "RPBE": 2.85}}, "along [1-21]": {"carried_in_r²SCAN_by": "Zn in place of Rh, with one Rh vacancy", "activation_energy_eV": {"r²SCAN": 3.02, "PBEsol": 3.33, "RPBE": 2.85}}, "segregation_energy_eV_negative_if_bound": {"r²SCAN": -0.17, "PBEsol": -0.13, "RPBE": -0.15}, "easiest_top_over_the_lowest_state_in_the_perfect_crystal_eV": {"r²SCAN": 2.86, "PBEsol": 3.2, "RPBE": 2.69}, "easiest_direction_less_the_perfect_crystal_eV": {"r²SCAN": -0.46, "PBEsol": -0.49, "RPBE": -0.4}, "agreement": "The methods agree on the sign. In r²SCAN, PBEsol and RPBE the activation energy is lower along the interface. They span 0.09 eV, or 18% of the largest.", "with_the_segregation_energy_counted": {"about": "That difference plus the segregation energy is the change in the activation energy of the flux of Zn, while it's dilute and in equilibrium with the perfect crystal. A strongly bound one soon fills its sites, and then gains less.", "easiest_direction_less_the_perfect_crystal_eV": {"r²SCAN": -0.62, "PBEsol": -0.61, "RPBE": -0.55}, "agreement": "The methods agree on the sign. In r²SCAN, PBEsol and RPBE that flux has a lower activation energy along the interface. They span 0.07 eV, or 11% of the largest."}, "log10_rates": {"about": "The common logarithm of (kT/h) exp(−E/kT), per second, with that activation energy as E. The prefactor is assumed, and entropies and correlation are left out, so it may be off by a few powers of ten.", "at_100_C": {"easiest direction": {"r²SCAN": -27.9, "PBEsol": -32.1, "RPBE": -25.6, "spread": 6.5}, "perfect crystal": {"r²SCAN": -34.1, "PBEsol": -38.7, "RPBE": -30.9, "spread": 7.8}}, "at_400_C": {"easiest direction": {"r²SCAN": -9.5, "PBEsol": -11.8, "RPBE": -8.2, "spread": 3.6}, "perfect crystal": {"r²SCAN": -12.9, "PBEsol": -15.5, "RPBE": -11.1, "spread": 4.4}}}}, "structures": {"of": "Zn in place of Rh, with one Rh vacancy, at the interface, relaxed in r²SCAN", "cell_A": [[8.0618, 4.6545, 0.0], [-8.0618, 4.6545, 0.0], [0.0, 0.0, 25.4217]], "interface_at_z_A": 12.71, "symbols": "Si Si Si C C C Si Si Si C C C Si Si Si C C C Rh Rh Rh Rh Rh Rh Rh Rh Rh Rh Rh Rh Si Si Si C C C Si Si Si C C C Si Si Si C C C Si Si Si C C C Si Si Si C C C Si Si Si C C C Si Si Si C C C Si Si Si C C C Si Si Si C C C Rh Rh Rh Rh Rh Rh Rh Rh Rh Rh Rh Rh Rh Rh Rh Rh Rh Rh Rh Rh Rh Rh Rh Rh Rh Rh Rh Rh Rh Rh Rh Rh Rh Rh Rh Rh Rh Rh Rh Rh Rh Rh Rh Rh Rh Rh Rh Rh Rh Rh Rh Rh Rh Rh Rh Rh Rh Rh Rh Rh Rh Rh Rh Rh Rh Rh Rh Rh Rh Rh Zn", "lowest_form_A": [[2.69, 1.55, 21.38], [2.68, 4.65, 21.38], [-0.0, 3.11, 21.38], [3.58, 3.1, 22.02], [0.89, 1.55, 22.0], [0.89, 4.65, 21.87], [-0.0, 6.2, 21.38], [-0.01, 9.3, 21.38], [-2.69, 7.76, 21.38], [0.89, 7.76, 22.02], [-1.8, 6.2, 22.0], [-1.8, 9.31, 21.87], [5.37, 6.2, 21.38], [5.37, 9.3, 21.38], [2.68, 7.76, 21.38], [6.27, 7.76, 22.02], [3.58, 6.2, 22.0], [3.58, 9.31, 21.87], [0.89, 4.65, 23.93], [2.23, 2.31, 23.86], [-0.44, 2.33, 23.86], [0.88, 0.01, 23.86], [-1.8, 9.31, 23.93], [-0.46, 6.97, 23.86], [-3.12, 6.98, 23.86], [-1.8, 4.66, 23.86], [3.58, 9.31, 23.93], [4.92, 6.97, 23.86], [2.25, 6.98, 23.86], [3.57, 4.66, 23.86], [2.66, 1.6, 13.79], [-2.64, 4.65, 13.79], [-0.03, 3.06, 13.79], [3.58, 3.1, 14.49], [0.89, 1.55, 14.48], [0.89, 4.65, 14.34], [0.89, 4.65, 16.3], [3.58, 3.1, 16.36], [0.89, 1.55, 16.35], [4.47, 1.54, 16.95], [-0.89, 4.66, 16.96], [1.78, 3.11, 16.95], [1.78, 3.11, 18.85], [4.47, 1.54, 18.85], [-0.89, 4.65, 18.85], [-2.68, 4.65, 19.47], [-0.01, 3.09, 19.47], [2.68, 1.56, 19.47], [-0.04, 6.24, 13.77], [-5.33, 9.31, 13.79], [-2.72, 7.72, 13.79], [0.89, 7.76, 14.46], [-1.79, 6.21, 14.48], [-1.8, 9.31, 14.34], [-1.8, 9.31, 16.3], [0.89, 7.76, 16.34], [-1.79, 6.21, 16.35], [1.78, 6.2, 16.95], [-3.58, 9.31, 16.95], [-0.9, 7.77, 16.95], [-0.9, 7.76, 18.85], [1.78, 6.2, 18.85], [-3.58, 9.31, 18.85], [-5.36, 9.31, 19.47], [-2.7, 7.74, 19.47], [-0.01, 6.22, 19.47], [5.35, 6.25, 13.79], [0.05, 9.32, 13.77], [2.67, 7.71, 13.77], [6.27, 7.76, 14.49], [3.58, 6.2, 14.48], [3.58, 9.31, 14.34], [3.58, 9.31, 16.3], [6.27, 7.76, 16.36], [3.58, 6.21, 16.35], [7.16, 6.2, 16.96], [1.8, 9.31, 16.95], [4.47, 7.77, 16.96], [4.47, 7.76, 18.85], [7.16, 6.2, 18.85], [1.8, 9.31, 18.85], [0.01, 9.31, 19.47], [2.68, 7.74, 19.47], [5.36, 6.22, 19.47], [2.25, 3.88, 0.67], [3.57, 1.56, 0.67], [0.89, 1.55, 0.6], [-0.46, 3.87, 0.67], [3.58, 3.1, 2.87], [4.92, 0.78, 2.84], [2.23, 0.78, 2.83], [0.89, 3.11, 2.84], [-0.45, 2.33, 5.05], [-1.79, 4.66, 5.05], [0.89, 4.66, 5.04], [2.24, 2.33, 5.05], [0.9, 1.54, 7.26], [-0.45, 3.9, 7.24], [2.22, 3.88, 7.24], [3.59, 1.54, 7.24], [2.24, 0.78, 9.43], [0.86, 3.12, 9.42], [4.93, 0.75, 9.43], [0.9, 4.67, 11.73], [2.27, 2.34, 11.58], [-0.44, 2.34, 11.59], [-1.81, 4.66, 11.59], [-0.44, 8.53, 0.67], [0.89, 6.22, 0.67], [-1.8, 6.21, 0.6], [-3.15, 8.52, 0.67], [0.89, 7.76, 2.87], [2.24, 5.43, 2.83], [-0.45, 5.43, 2.84], [-1.79, 7.75, 2.83], [-3.14, 6.98, 5.05], [-4.48, 9.31, 5.05], [-1.79, 9.31, 5.04], [-0.45, 6.99, 5.05], [-1.79, 6.22, 7.26], [-3.14, 8.55, 7.24], [-0.44, 8.52, 7.28], [0.9, 6.23, 7.28], [-0.41, 5.46, 9.43], [-1.8, 7.76, 9.43], [2.23, 5.43, 9.43], [-1.79, 9.3, 11.73], [-0.37, 7.0, 11.53], [-3.16, 7.01, 11.58], [-4.49, 9.28, 11.58], [4.94, 8.53, 0.67], [6.26, 6.22, 0.67], [3.58, 6.21, 0.6], [2.22, 8.52, 0.67], [6.27, 7.76, 2.86], [7.61, 5.43, 2.84], [4.93, 5.43, 2.84], [3.58, 7.76, 2.84], [2.23, 6.98, 5.05], [0.9, 9.31, 5.05], [3.58, 9.3, 5.04], [4.92, 6.98, 5.05], [3.57, 6.21, 7.26], [2.21, 8.53, 7.28], [4.91, 8.53, 7.24], [6.28, 6.2, 7.24], [4.95, 5.45, 9.42], [3.53, 7.78, 9.43], [6.27, 7.76, 9.4], [7.62, 5.38, 9.43], [3.57, 9.31, 11.73], [4.93, 6.97, 11.59], [2.18, 7.05, 11.52], [0.86, 9.24, 11.53], [3.58, 3.1, 9.38]], "top_of_the_easiest_route_A": [[2.69, 1.55, 21.38], [2.68, 4.65, 21.38], [-0.0, 3.11, 21.38], [3.58, 3.1, 22.02], [0.89, 1.55, 22.0], [0.89, 4.65, 21.87], [0.0, 6.2, 21.38], [-0.01, 9.3, 21.38], [-2.69, 7.76, 21.38], [0.89, 7.76, 22.02], [-1.8, 6.2, 22.0], [-1.8, 9.31, 21.87], [5.37, 6.2, 21.38], [5.37, 9.3, 21.38], [2.68, 7.76, 21.38], [6.27, 7.76, 22.02], [3.58, 6.2, 22.0], [3.58, 9.31, 21.87], [0.89, 4.65, 23.93], [2.23, 2.31, 23.86], [-0.44, 2.33, 23.86], [0.88, 0.01, 23.86], [-1.8, 9.31, 23.93], [-0.46, 6.97, 23.86], [-3.12, 6.98, 23.86], [-1.8, 4.66, 23.86], [3.58, 9.31, 23.93], [4.92, 6.97, 23.86], [2.25, 6.98, 23.86], [3.57, 4.66, 23.86], [2.65, 1.6, 13.82], [-2.64, 4.65, 13.78], [-0.04, 3.05, 13.77], [3.57, 3.1, 14.5], [0.88, 1.54, 14.5], [0.88, 4.64, 14.32], [0.89, 4.65, 16.3], [3.58, 3.1, 16.37], [0.88, 1.55, 16.36], [4.47, 1.54, 16.96], [-0.89, 4.65, 16.95], [1.78, 3.11, 16.96], [1.78, 3.11, 18.86], [4.47, 1.54, 18.86], [-0.89, 4.65, 18.85], [-2.68, 4.65, 19.47], [-0.01, 3.09, 19.47], [2.68, 1.56, 19.47], [-0.04, 6.24, 13.75], [-5.32, 9.3, 13.78], [-2.73, 7.72, 13.8], [0.88, 7.74, 14.49], [-1.8, 6.2, 14.48], [-1.81, 9.3, 14.38], [-1.8, 9.3, 16.33], [0.89, 7.74, 16.36], [-1.8, 6.2, 16.35], [1.78, 6.19, 16.96], [-3.58, 9.31, 16.97], [-0.91, 7.76, 16.96], [-0.91, 7.76, 18.86], [1.78, 6.19, 18.86], [-3.58, 9.31, 18.86], [-5.37, 9.3, 19.48], [-2.7, 7.74, 19.47], [-0.01, 6.21, 19.47], [5.34, 6.23, 13.79], [0.01, 9.29, 13.85], [2.65, 7.71, 13.79], [6.26, 7.75, 14.48], [3.57, 6.2, 14.48], [3.57, 9.31, 14.34], [3.58, 9.3, 16.31], [6.26, 7.75, 16.35], [3.58, 6.2, 16.35], [7.15, 6.19, 16.97], [1.8, 9.3, 16.96], [4.47, 7.76, 16.95], [4.47, 7.76, 18.85], [7.16, 6.2, 18.86], [1.79, 9.3, 18.86], [0.01, 9.3, 19.47], [2.68, 7.74, 19.47], [5.36, 6.22, 19.47], [2.25, 3.88, 0.66], [3.58, 1.56, 0.66], [0.9, 1.55, 0.6], [-0.46, 3.87, 0.66], [3.58, 3.11, 2.87], [4.92, 0.78, 2.84], [2.24, 0.78, 2.84], [0.9, 3.12, 2.84], [-0.44, 2.33, 5.05], [-1.79, 4.66, 5.04], [0.9, 4.66, 5.05], [2.23, 2.33, 5.06], [0.88, 1.52, 7.33], [-0.44, 3.89, 7.24], [2.23, 3.87, 7.25], [3.61, 1.57, 7.23], [0.91, 3.14, 9.42], [3.64, 3.18, 9.4], [5.0, 0.78, 9.44], [0.98, 4.72, 11.75], [2.32, 2.38, 11.62], [-0.34, 2.32, 11.54], [-1.7, 4.69, 11.59], [-0.44, 8.53, 0.66], [0.89, 6.22, 0.66], [-1.8, 6.21, 0.6], [-3.15, 8.52, 0.66], [0.9, 7.76, 2.86], [2.24, 5.44, 2.84], [-0.45, 5.43, 2.83], [-1.8, 7.76, 2.82], [-3.13, 6.99, 5.03], [-4.48, 9.32, 5.04], [-1.79, 9.33, 5.01], [-0.44, 6.98, 5.02], [-1.77, 6.2, 7.23], [-3.14, 8.57, 7.21], [-0.48, 8.52, 7.15], [0.91, 6.22, 7.25], [-0.35, 5.49, 9.41], [-1.82, 7.75, 9.35], [0.37, 8.95, 9.43], [2.26, 5.45, 9.43], [-1.64, 9.36, 11.49], [-0.31, 7.06, 11.5], [-3.06, 7.06, 11.58], [-4.39, 9.36, 11.6], [4.94, 8.53, 0.67], [6.26, 6.22, 0.66], [3.58, 6.21, 0.6], [2.23, 8.53, 0.66], [6.28, 7.76, 2.87], [7.62, 5.44, 2.83], [4.92, 5.44, 2.83], [3.59, 7.76, 2.84], [2.24, 7.0, 5.05], [0.9, 9.32, 5.03], [3.58, 9.32, 5.06], [4.92, 7.0, 5.04], [3.57, 6.23, 7.25], [2.19, 8.55, 7.31], [4.9, 8.55, 7.25], [6.28, 6.22, 7.22], [5.03, 5.49, 9.38], [3.58, 7.79, 9.44], [6.32, 7.77, 9.38], [3.7, 9.32, 11.81], [5.04, 6.98, 11.57], [2.27, 7.08, 11.53], [1.05, 9.41, 11.78], [2.47, 0.9, 9.5]]}, "run_times": ["search for forms and paths on the learned potential PET-MAD, 15 runs (107 to 156 atoms): 2 to 2,204 s each on 8 vCPUs (AMD EPYC, Intel Xeon).", "search for forms and paths on the learned potential PET-MAD, 2 runs (155 to 157 atoms): 706 to 8,914 s each on 16 vCPUs (AMD EPYC, Intel Xeon).", "force constants on the learned potential PET-MAD, from which DFT's optimiser starts, 13 runs (155 to 156 atoms): 42 to 256 s each on 8 vCPUs (AMD EPYC, Intel Xeon).", "r²SCAN relaxations of forms, paths and saddles in the DFT code, 17 runs (155 to 156 atoms): 14 to 174 s each on one H100.", "r²SCAN single point, with a search for lower electronic states, in the DFT code, 20 runs (107 to 156 atoms): 33 to 56 s each on one H100.", "PBEsol stresses of the perfect crystal, for its lattice, in the DFT code (1 atoms): 6 s on 16 vCPUs (AMD EPYC).", "PBEsol single point, with a search for lower electronic states, in the DFT code, 9 runs (107 to 156 atoms): 20 to 28 s each on one H100.", "RPBE stresses of the perfect crystal, for its lattice, in the DFT code (1 atoms): 5 s on 16 vCPUs (AMD EPYC).", "RPBE single point, with a search for lower electronic states, in the DFT code, 9 runs (107 to 156 atoms): 21 to 29 s each on one H100.", "r²SCAN single point, with a search for lower electronic states, in the DFT code, 2 runs (108 to 156 atoms): 39 to 46 s each on one H200.", "PBEsol single point, with a search for lower electronic states, in the DFT code, 2 runs (108 to 156 atoms): 25 to 31 s each on one H200.", "RPBE single point, with a search for lower electronic states, in the DFT code, 2 runs (108 to 156 atoms): 25 to 37 s each on one H200.", "r²SCAN relaxations of forms, paths and saddles in the DFT code, 6 runs (107 to 108 atoms): 239 to 545 s each on 8 vCPUs (AMD EPYC, AMD EPYC 9755)."]}